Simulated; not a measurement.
{"formula": "Cu6AuZn12", "space_group": "R-3", "property": "Bader charges", "method": {"name": "r²SCAN, with Bader's analysis of the density", "program": "our DFT code", "known_error": "In our tests on over 100 crystals, our DFT code's and VASP's mean charges of an element differed by 0.01 e in the median, and by about 0.3 e at most, in perchlorates, where our DFT code's match a calculation with all the electrons."}, "notes": ["A Bader charge is not an oxidation state: in a salt it's usually smaller, and in an alloy it also counts how the atoms share the space.", "Our own script averages the atoms' charges, and gives any maximum of the density on a bond between two like atoms of a non-metal or metalloid to those atoms.", "Electrons between the atoms, as in an electride, count as an atom's unless the density has a maximum there.", "The values leave out spin–orbit coupling."], "values": {"mean_charges_e": {"Cu": -0.16, "Au": -0.9, "Zn": 0.16}, "mean_basin_volumes_Å3": {"Cu": 13.0, "Au": 20.1, "Zn": 12.7}}, "structure": {"cell": {"a": 11.554, "c": 6.484}, "sites": [["Cu", "18f", 0.0337, 0.2787, 0.3289], ["Au", "3a", 0, 0, 0], ["Zn", "18f", 0.0132, 0.1435, 0.6601], ["Zn", "18f", 0.0633, 0.5597, 0.6713]], "relaxed_in": "r²SCAN", "starting_structure": "a calculated one from the Alexandria database"}, "ground_state": {"method": "r²SCAN", "program": "our DFT code", "energy_above_hull_meV_per_atom": 49, "magnetic_order": "none"}, "run_times": {"this_property": ["Our DFT code, r²SCAN single point with Bader charges (19 atoms, 392 k-points): 33 s on 16 vCPUs (Intel Xeon)."]}}